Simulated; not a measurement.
{"formula": "Cs2KTlSb2", "space_group": "Ibam", "property": "Bader charges", "method": {"name": "r²SCAN+rVV10, with Bader's analysis of the density", "program": "our DFT code", "known_error": "In our tests on over 100 crystals, our DFT code's and VASP's mean charges of an element differed by 0.01 e in the median, and by about 0.3 e at most, in perchlorates, where our DFT code's match a calculation with all the electrons."}, "notes": ["A Bader charge is not an oxidation state: in a salt it's usually smaller, and in an alloy it also counts how the atoms share the space.", "Our own script averages the atoms' charges, and gives any maximum of the density on a bond between two like atoms of a non-metal or metalloid to those atoms.", "The values leave out spin–orbit coupling.", "The remaining notes are on the crystal's structure and ground state.", "Without spin–orbit coupling, a narrow gap in r²SCAN+rVV10 of a compound of Sb, Te, Hg or Tl can be too wide as well as too narrow.", "With spin–orbit coupling a gap in r²SCAN+rVV10 is usually too narrow, so it needn't be nearer the real one than the gap without."], "structure": {"cell": {"a": 7.949, "b": 16.802, "c": 7.684}, "sites": [["Cs", "8j", 0.2512, 0.3313, 0], ["K", "4a", 0, 0, 0.25], ["Tl", "4b", 0.5, 0, 0.25], ["Sb", "8j", 0.2018, 0.5981, 0]], "relaxed_in": "r²SCAN+rVV10", "starting_structure": "a calculated one from the Alexandria database"}, "values": {"mean_charges_e": {"Cs": 0.7, "K": 0.72, "Tl": 0.06, "Sb": -1.09}, "mean_basin_volumes_Å3": {"Cs": 44.5, "K": 22.8, "Tl": 29.8, "Sb": 55.8}}, "ground_state": {"method": "r²SCAN+rVV10", "program": "our DFT code", "energy_above_hull_meV_per_atom": 3, "magnetic_order": "none"}, "run_times": {"this_property": ["Our DFT code, r²SCAN+rVV10 single point with Bader charges (12 atoms, 75 k-points): 38 s on 4 vCPUs (Intel Xeon)."]}}